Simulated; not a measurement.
{"formula": "PbV2O6", "space_group": "Pnma", "property": "band gap under pressure", "method": {"name": "r²SCAN, from cells of slightly less and more volume with the shape and atoms relaxed, at 0 K", "program": "dft", "known_error": "In our tests of r²SCAN on nine mostly stiff crystals without moments, the gap's dE/d ln V was on average 1.0 eV from the measured one and its dE/dP 7 meV per GPa, though a soft crystal's error per GPa can be many times that."}, "notes": ["The slopes leave out spin–orbit coupling, which can change them.", "The remaining notes are on the crystal's structure and ground state.", "A real form can lie above another if it is made at high pressure or temperature. DFT can also misrank two forms, as r²SCAN puts rutile above anatase, and hcp Co above bcc.", "In our tests on thirteen oxides of pentavalent V, the gap in r²SCAN was from 13% narrower than the measured one to 30% wider, and more often wider."], "caution": "The crystal's structure or ground state is in some doubt; see the notes after the results.", "structure": {"cell": {"a": 9.771, "b": 3.628, "c": 12.876}, "sites": [["Pb", "4c", 0.1319, 0.25, 0.1171], ["V", "4c", 0.0052, 0.25, 0.6318], ["V", "4c", 0.2396, 0.25, 0.4053], ["O", "4c", 0.0317, 0.25, 0.4041], ["O", "4c", 0.1726, 0.25, 0.6049], ["O", "4c", 0.2783, 0.25, 0.2842], ["O", "4c", 0.3113, 0.25, 0.928], ["O", "4c", 0.3904, 0.25, 0.4723], ["O", "4c", 0.4811, 0.25, 0.7419]], "relaxed_in": "r²SCAN", "starting_structure": "a calculated one from the Materials Project"}, "values": {"gap_slope_with_pressure_meV_per_GPa": -63.1, "gap_slope_with_log_volume_eV": 4.69, "least_direct_gap_slope_with_log_volume_eV": 5.22, "hydrostatic_bulk_modulus_GPa": 74.4}, "measured": ["The measured bulk modulus is 86.1 GPa, at room temperature, by x-ray diffraction under pressure, on a powder (Sánchez Martín et al., Dalton Transactions, 2024).", "A bulk modulus that is fitted to volumes under pressure depends on how fast the fit lets it rise with pressure, and can be off by several per cent. At room temperature it also tends to lie below its value at 0 K."], "ground_state": {"method": "r²SCAN", "program": "dft", "energy_above_hull_meV_per_atom": 11, "band_gap_eV": 2.39, "band_gap_with_spin_orbit_eV": 2.34, "magnetic_order": "none"}, "notes_on_the_results": {"notes": ["With 2% less and more volume (steps of 0.02 in ln V), and the shape and atoms relaxed, the pressure changes by +1.62 and −1.35 GPa, which is a bulk modulus of 74.4 GPa. Each 1% of volume changes a by 0.18%, b by 0.12% and c by 0.69%.", "The r²SCAN gap changes by −101 meV when squeezed and by +87 meV when stretched, so dE/d ln V is 4.69 eV and dE/dP is −63.1 meV per GPa.", "The least direct gap changes by −110 meV when squeezed and by +99 meV when stretched, so its dE/d ln V is 5.22 eV and its dE/dP is −70.3 meV per GPa.", "The remaining notes are on the crystal's structure and ground state.", "Another structure of this formula, one from the Materials Project in space group C2/m, lies 7 meV per atom below the crystal."]}, "run_times": {"this_property": ["r²SCAN relaxation in a fixed cell, 6 runs (36 atoms, 84 k-points): from 33 s (1 step) to 76 s (7 steps) on 16 vCPUs, summing to 5.3 min.", "r²SCAN single point with band energies, 3 runs (36 atoms, 20 k-points, bands at 29 k-points): 15 s each on 16 vCPUs (Intel Xeon), summing to 45 s.", "Together these used 97 vCPU-minutes."]}}